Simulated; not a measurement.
{"formula": "ScPd6As", "space_group": "P4/mmm", "property": "Bader charges", "method": {"name": "r²SCAN, with Bader's analysis of the density", "program": "our DFT code", "known_error": "In our tests on over 100 crystals, our DFT code's and VASP's mean charges of an element differed by 0.01 e in the median, and by about 0.3 e at most, in perchlorates, where our DFT code's match a calculation with all the electrons."}, "notes": ["Sites are numbered by element in the order of the structure's list, and are given only where an element's atoms differ by 0.05 e or more.", "A Bader charge is not an oxidation state: in a salt it's usually smaller, and in an alloy it also counts how the atoms share the space.", "Our own script averages the atoms' charges, and gives any maximum of the density on a bond between two like atoms of a non-metal or metalloid to those atoms.", "Electrons between the atoms, as in an electride, count as an atom's unless the density has a maximum there."], "values": {"mean_charges_e": {"Sc": 1.67, "Pd": -0.31, "As": 0.16}, "charges_of_unlike_sites_e": {"Pd1": -0.53, "Pd2": -0.08, "Pd3": -0.31}, "mean_basin_volumes_Å3": {"Sc": 9.8, "Pd": 16.3, "As": 15.4}}, "structure": {"cell": {"a": 3.944, "c": 7.909}, "sites": [["Sc", "1a", 0, 0, 0], ["Pd", "1c", 0.5, 0.5, 0], ["Pd", "1d", 0.5, 0.5, 0.5], ["Pd", "4i", 0, 0.5, 0.2541], ["As", "1b", 0, 0, 0.5]], "relaxed_in": "r²SCAN", "starting_structure": "a calculated one from the Alexandria database"}, "ground_state": {"method": "r²SCAN", "program": "our DFT code", "energy_above_hull_meV_per_atom": 113, "magnetic_order": "none"}, "run_times": {"this_property": ["Our DFT code, r²SCAN single point with Bader charges (8 atoms, 810 k-points): 28 s on 4 vCPUs (Intel Xeon)."]}}